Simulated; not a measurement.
{"formula": "Y2Sc3Rh2", "space_group": "C2/m", "property": "electric field gradients and quadrupole couplings", "method": {"name": "r²SCAN", "program": "dft", "known_error": "In our tests on 74 crystals, none a known magnet or with a U, 83 quadrupole couplings lay typically 10% from the measured ones, but small ones can be far off, and in four salts with nearly degenerate d orbitals Fe's Mössbauer splittings were mostly 1.6 to 3 times too large."}, "notes": ["The gradients are for atoms at rest. Vzz is the tensor's principal value of largest size. A coupling is the size of eQVzz/h, for the isotope's tabulated quadrupole moment Q (Stone, IAEA, INDC(NDS)-0833, 2021). A site's number counts its element's sites in the structure's order.", "The gradients are those of the magnetic state, whose order, uneven filling of the orbitals or slight distortion can give a site a gradient or an asymmetry that the structure's symmetry forbids. Where it makes a site's atoms differ, the largest is given. An NQR line leaves out the hyperfine field of that order, which would split it."], "caution": "Some of these results are doubtful; see the notes after them.", "structure": {"cell": {"a": 11.548, "b": 3.687, "c": 8.504, "beta": 117.33}, "sites": [["Y", "4i", 0.343, 0, 0.2025], ["Sc", "2a", 0, 0, 0], ["Sc", "4i", 0.1226, 0, 0.4334], ["Rh", "4i", 0.3364, 0, 0.7633]], "relaxed_in": "r²SCAN", "starting_structure": "a calculated one from the Alexandria database"}, "values": {"sites": {"Y": {"Vzz_1e21_V_per_m2": 6.06, "asymmetry": 0.22}, "Sc1": {"Vzz_1e21_V_per_m2": 2.34, "asymmetry": 0.42, "Vzz_axis": "at 82° to its shortest bond (to Rh)", "isotope": "45Sc", "quadrupole_coupling_size_MHz": 12.4, "highest_NQR_line_MHz": 2.62}, "Sc2": {"Vzz_1e21_V_per_m2": -1.39, "asymmetry": 0.86, "Vzz_axis": "along c", "isotope": "45Sc", "quadrupole_coupling_size_MHz": 7.39, "highest_NQR_line_MHz": 1.46}, "Rh": {"Vzz_1e21_V_per_m2": -7.51, "asymmetry": 0.62}}}, "ground_state": {"method": "r²SCAN", "program": "dft", "energy_above_hull_meV_per_atom": 27, "magnetic_order": "ferromagnetic", "kind_of_order_is_decided_in_this_method": false}, "notes_on_the_results": {"notes": ["At Y and Rh, a coarser mesh of k-points may change the gradient by up to a quarter, or by 0.04 × 10²¹ V/m² where it is small.", "Where the asymmetry is near 1, Vzz's sign and axis say little.", "The remaining notes are on the crystal's structure and ground state.", "The magnetic order is undecided, since a rougher run with opposed spins, which are slight within the atomic spheres, ended near or below parallel spins and wasn't followed up. DFT often gives a metal weak moments that the real one lacks, so this one's may not be real."]}, "run_times": {"this_property": ["r²SCAN single point with electric field gradients, 2 runs (7 atoms, spin-polarised): 71 s (1,152 k-points) and 2.8 min (2,904 k-points) on 16 vCPUs (AMD EPYC)."]}}